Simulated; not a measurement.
{"formula": "Ca2Fe2O7", "space_group": "Imma", "property": "lattice thermal conductivity", "of": {"temperature_K": 300}, "method": {"name": "the phonons' Boltzmann equation with three-phonon, four-phonon and isotope scattering but none by electrons or spins, and wave-like tunnelling between branches, on forces from r²SCAN+U", "program": "The DFT code, phono3py 4.13 and FourPhonon 1.3, with our own scripts for the force constants", "known_error": "In our test on six metals, against the lattice's part in published calculations that have the electrons' scattering, three came within 15% and three were about 2 to 4 times too high, and four carbides and nitrides that we checked for their high values were 4 to 9 times too high."}, "notes": ["The crystal is taken as perfectly ordered, and any mixing of its elements on one kind of site, as in a solid solution, would usually lower the conductivity, and greatly if their masses differ widely.", "The conductivity is a mean over directions, for the perfect lattice as it is at 0 K, whether or not that survives to this temperature.", "The force constants were fitted to the forces in 64 randomly displaced supercells, without the long-range forces of Born charges, which need a gap.", "The strongest bonds set the cubic forces' share, which says little of a loosely held atom.", "The carriers' medians are weighted by the heat that each mode carries, and that of the free path needn't be the product of the other two. These medians follow whichever modes still carry the heat, so more scattering can raise them.", "Branches are counted from the lowest at each wavevector.", "The phonons' mesh has 250 wavevectors, and a listed mode's share of the heat is that of all its equivalent wavevectors together. The modes nearest Γ also stand for the longer waves that the mesh misses, so their shares, and those of the lowest frequencies, depend on the mesh.", "Tunnelling between branches is in the conductivity, and is left out of the shares of the heat and of the medians.", "An element's sites are numbered in the order in which the structure lists them.", "The heat capacity and the diffusivity too are the vibrations' alone.", "The supercells' electrons are smeared by 0.2 eV, which weakens any anomaly that comes from the Fermi surface.", "Wavevectors q are in the reciprocal axes of the conventional cell.", "The remaining notes are on the crystal's structure and ground state.", "r²SCAN+U can choose the wrong magnetic order, or give one to a crystal that really has none."], "caution": "Some of these results are doubtful; see the notes after them.", "structure": {"cell": {"a": 6.95, "b": 9.746, "c": 7.17}, "sites": [["Ca", "4a", 0, 0, 0], ["Ca", "4c", 0.25, 0.25, 0.25], ["Fe", "4b", 0, 0, 0.5], ["Fe", "4d", 0.25, 0.25, 0.75], ["O", "4e", 0, 0.25, 0.8482], ["O", "8h", 0, 0.091, 0.2796], ["O", "16j", 0.2032, 0.1192, 0.5666]], "relaxed_in": "r²SCAN+U (U = 2.5 eV on Fe)", "starting_structure": "a guess, made by putting other elements into another crystal's structure, and relaxing or resizing it with learned potentials"}, "values": {"conductivity_W_per_m_K": 3.1, "conductivity_by_axis_W_per_m_K": {"a": 3.6, "b": 3.3, "c": 2.4}, "isotopically_pure_conductivity_W_per_m_K": 3.1, "conductivity_in_100_nm_grains_W_per_m_K": 2.5, "conductivity_by_axis_within_one_100_nm_grain_W_per_m_K": {"a": 2.9, "b": 2.7, "c": 2.0}, "frequency_below_which_heat_is_carried_in_100_nm_grains_cm-1": {"50%": 102, "90%": 344}, "percent_of_heat_by_the_lowest_three_branches_in_100_nm_grains": 48, "lattice_thermal_diffusivity_mm2_per_s": 1.1, "isochoric_heat_capacity_MJ_per_m3_K": 2.95, "heat_carriers": {"median_free_path_nm": 18, "median_speed_km_per_s": 4.0, "median_lifetime_ps": 3.1, "percent_of_heat_capacity_that_carries_half_the_heat": 0.4}, "frequency_below_which_heat_is_carried_cm-1": {"50%": 78, "90%": 302}, "percent_of_heat_by_frequency_cm-1": {"0 to 50": 22, "50 to 100": 37, "100 to 150": 17, "150 to 200": 6, "200 to 250": 5, "250 to 300": 3, "300 to 350": 3, "350 to 400": 3, "over 400": 5}, "percent_of_heat_by_branch": {"1": 20, "2": 23, "3": 15, "4": 3, "5": 6, "6": 6, "7 to 66": 26}, "modes_that_carry_the_most_heat": [{"branch": 3, "at": "q = (0, 1/5, 0)", "equivalent_wavevectors": 2, "frequency_cm-1": 51, "speed_km_per_s": 7.3, "lifetime_ps": 14, "percent_of_heat": 5.7}, {"branch": 2, "at": "q = (1/5, 1/5, 0)", "equivalent_wavevectors": 4, "frequency_cm-1": 51, "speed_km_per_s": 4.2, "lifetime_ps": 16, "percent_of_heat": 5.3}, {"branch": 3, "at": "q = (1/5, 0, 0)", "equivalent_wavevectors": 2, "frequency_cm-1": 79, "speed_km_per_s": 7.8, "lifetime_ps": 6.8, "percent_of_heat": 5.1}, {"branch": 1, "at": "q = (1/5, 0, 0)", "equivalent_wavevectors": 2, "frequency_cm-1": 42, "speed_km_per_s": 4.2, "lifetime_ps": 20, "percent_of_heat": 4.1}, {"branch": 1, "at": "q = (0, 0, 1/5)", "equivalent_wavevectors": 2, "frequency_cm-1": 39, "speed_km_per_s": 4.1, "lifetime_ps": 21, "percent_of_heat": 4.0}, {"branch": 2, "at": "q = (0, 1/5, 0)", "equivalent_wavevectors": 2, "frequency_cm-1": 34, "speed_km_per_s": 4.9, "lifetime_ps": 19, "percent_of_heat": 3.4}, {"branch": 2, "at": "q = (0, 1/5, 1/5)", "equivalent_wavevectors": 4, "frequency_cm-1": 51, "speed_km_per_s": 4.2, "lifetime_ps": 10, "percent_of_heat": 3.3}, {"branch": 1, "at": "q = (0, 1/5, 1/5)", "equivalent_wavevectors": 4, "frequency_cm-1": 47, "speed_km_per_s": 3.9, "lifetime_ps": 9.5, "percent_of_heat": 2.7}], "heat_capacity_weighted_anharmonic_linewidth_percent_of_frequency": 3.8, "cubic_forces_at_classical_thermal_displacements_percent_of_harmonic": 17, "four_phonon_percent_of_heat_carrying_phonons_scattering": 13, "tunnelling_percent_of_conductivity": 23}, "ground_state": {"method": "r²SCAN+U", "program": "dft", "energy_above_hull_meV_per_atom": 135, "magnetic_order": "antiferromagnetic", "kind_of_order_is_decided_in_this_method": false}, "notes_on_the_results": {"notes": ["The forces are those of the antiferromagnetic state that was calculated, at 0 K. Its spins or orbitals then have less symmetry than the crystal, so the fit averages the force constants over their domains, and misses the harmonic forces by 5.5%. Heat that the spins carry is left out, and so is their scattering of phonons. That scattering would lower the lattice's part, above all where the spins are disordered.", "In r²SCAN+U the crystal has no gap, or one of under 0.1 eV. Heat that electrons carry, which is most of a good metal's, is left out, and so is their scattering of phonons. In our test, InAs, InSb and black phosphorus, whose calculated gaps are under 0.1 eV, came within 13% of their measured conductivities. Cu, TiC and θ-TaN came within 15% of the lattice's part in published calculations that have that scattering, but W was 4 times as high. Al was about 2 to 3.5 times as high as published even without it. TiN, HfN, TaC and NbC, which were checked for their high values, were 4 to 9 times as high as published lattice parts.", "The conductivity would be 19% higher without four-phonon scattering, and unchanged in the relaxation-time approximation.", "Our own correction for the longest sound waves, which phono3py's mesh samples poorly, gives 14% of the conductivity.", "The grains' walls are taken to scatter every phonon. The conductivity in grains includes 0.71 W/(m K) of tunnelling, which was calculated again with the walls' scattering added to the modes' widths. The values by axis within one grain include tunnelling.", "Tunnelling isn't calculated again for the mean values without four-phonon scattering and with one isotope of each element, but is held at 0.71 W/(m K).", "By the fitted force constants, the lowest optical mode at Γ is 78 cm⁻¹, with 89% of its kinetic energy on Ca (51% on Ca2 and 38% on Ca1); and the lowest mode of the waves that double the cell, at q = (1/2, 0, 1/2), is 82 cm⁻¹, with 96% of its kinetic energy on Ca (73% on Ca2 and 22% on Ca1). A mode can be low because its atoms are heavy, so these shares needn't show which atom is held most loosely.", "A separate calculation of its harmonic spectrum, by frozen waves, found no imaginary mode at its own wavevectors.", "The remaining notes are on the crystal's structure and ground state.", "The magnetic order is undecided, since the lowest states are too close to rank with confidence.", "In its magnetic order, a distortion shifts atoms by up to 0.02 Å, which is averaged out in the structure that is given.", "The crystal comes out as a metal with its U, which suits insulators: a U favours moments, and an order of charges or orbitals that would open a gap can be missed."]}, "run_times": {"this_property": ["Drawing of randomly displaced supercells: 2 s on 4 vCPUs (AMD EPYC).", "r²SCAN+U single point, 68 runs (spin-polarised): from 55 s (66 atoms, 24 k-points) to 7.3 min (110 atoms, 50 k-points) on 16 vCPUs (AMD EPYC), summing to 2.4 h.", "phono3py and FourPhonon, phonon Boltzmann transport with three-phonon scattering and randomly sampled four-phonon processes, after a fit of force constants to given forces (22 atoms, 250 three-phonon q-points): 4.3 min on 16 vCPUs (AMD EPYC).", "Together these used 40 vCPU-hours."]}}